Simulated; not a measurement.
{"material": "TiCr₂ on Ge(111)", "family": "metallic compounds on silicon and germanium", "design": {"semiconductor": "Ge", "face": "(111)", "contact": "TiCr2"}, "name": "TiCr₂ on Ge(111)", "semiconductor": "Ge", "semiconductor_face": "(111)", "contact": "TiCr2", "contact_structure": "relaxed from COD 1525361", "contact_space_group": "P6_3/mmc", "spin": "none, so any magnetic order is left out", "terminating_element": null, "segregated_element": null, "method": "Periodic cells of alternating semiconductor and contact, each with two interfaces and its own orientation of the contact, which takes the strain. The learned potential PET-MAD chose each cell's endings and arrangement. Our DFT code then relaxed all but the semiconductor's middle in r²SCAN (PAW, 480 eV). A barrier joins r²SCAN's Fermi level to the bulk's HSE06 band edges through the electrostatic potential in that middle, with spin–orbit coupling in the valence edge. It and the interface energy are means of the cell's two interfaces. The interface energy is against the bulk semiconductor and the strained contact, whose strain energy is the learned potential's, at the chemical potentials given, which are in the middle of any range that is left free, and against the pure element for any added atoms. That with no reservoir has each cell at the potentials that favour it least, of those that the two crystals allow. A relaxation has settled once its forces are under 0.12 eV/Å and the next step promises under 0.03 eV, or once they are under 0.35 eV/Å and two steps have gained under 0.03 eV.", "check_against_measurements": {"summary": "This method failed its comparison with measurements on such contacts. Against published barriers of 12 compound contacts on Si and Ge, half of them sputtered nitrides and most with one reading, it was 0.30 eV off (root mean square). The difference between two contacts was 0.36 eV off, which is worse than the 0.26 eV of predicting none, and had the right sign in only 7 of 18 pairs that differ by 0.2 eV or more. Three of the nitrides, including the worst miss, had an amorphous layer at the interface, which the calculation lacks, but it fails without them too. SiGe and interface energies are unchecked. So these values are this method's, and aren't known to be a real contact's.", "properties": {}}, "known_limit": "In the comparison with measurements, six of the seven contacts on Ge whose electron barriers were calculated under 0.35 eV measure 0.49 to 0.60 eV. So a low calculated electron barrier on Ge, or a high one for holes, is probably not a real contact's.", "notes": ["every interface is clean and at 0 K; the search lets the outer 3 to 4 Å of each crystal mix, which for a reactive metal can take up most or all of the contact, as that may be only 11 Å thick", "the search is short and can miss the lowest arrangement, and the barriers have no image lowering or band bending", "the k-mesh is shifted to leave out the zone's centre, so states at a band's very edge aren't sampled; a negative barrier means that the Fermi level lies in the band, and its size is rough", "VASP supplied the band edges' small steps from the k-mesh to the true extrema, and the spin–orbit shift"], "caution": "Some of these results are doubtful; see the notes after them.", "electron_barrier_eV": 0.45, "hole_barrier_eV": 0.2, "hse06_band_gap_eV": 0.65, "interface_energy_J_per_m2": 0.17, "interface_energy_with_no_reservoir_J_per_m2": 0.24, "values_are": "means over the cells", "cells_without_a_result": 0, "barrier_standard_error_eV": 0.14, "barrier_standard_error_is": "from the 0.14 eV by which such a contact's cells usually scatter", "chemical_potentials_against_the_elements_eV": {"Ge": 0.0, "Ti": -0.12, "Cr": -0.06}, "cells": [{"contact_face": "(0001)", "contact_strains_percent": [-4.5, -4.5], "area_angstrom2": 55.8, "formula": "Cr39Ge57Ti24", "electron_barrier_eV": 0.45, "hole_barrier_eV": 0.2, "interface_energy_J_per_m2": 0.17, "rough_electron_barriers_at_the_semiconductors_upper_and_lower_faces_from_the_field_in_its_middle_eV": [0.57, 0.33], "depth_of_the_deepest_atom_whose_bonding_differs_from_the_bulks_angstrom": 4.2, "k_mesh": [4, 4, 1], "largest_force_eV_per_angstrom": 0.07, "relaxation_settled": true, "thickest_mixed_layer_angstrom": 2.1, "contact_atoms": 63, "contact_atoms_over_3.6_angstrom_from_the_semiconductors": 36, "structure_from_the_learned_potential": {"lattice_angstrom": [[8.027, 0.0, 0.0], [-4.013, 6.951, 0.0], [1.779, -1.433, 36.914]], "species": ["Cr", "Cr", "Cr", "Cr", "Cr", "Cr", "Cr", "Cr", "Cr", "Ti", "Ti", "Ti", "Cr", "Cr", "Cr", "Ti", "Ti", "Ti", "Ge", "Ge", "Ge", "Ge", "Ge", "Ge", "Ti", "Ge", "Ge", "Ge", "Ge", "Ge", "Ge", "Ge", "Ge", "Ge", "Ge", "Ge", "Ge", "Ge", "Ge", "Ge", "Ge", "Ge", "Ge", "Ge", "Ge", "Ge", "Ge", "Ge", "Ge", "Ge", "Ge", "Ge", "Ge", "Ge", "Ge", "Ge", "Ge", "Ge", "Ge", "Ge", "Ge", "Ge", "Ge", "Ge", "Ge", "Ge", "Ge", "Ge", "Ge", "Ge", "Ge", "Ti", "Ti", "Ge", "Ge", "Cr", "Cr", "Ge", "Ge", "Ge", "Cr", "Ti", "Ti", "Ti", "Cr", "Cr", "Cr", "Cr", "Cr", "Cr", "Cr", "Cr", "Cr", "Ti", "Ti", "Ti", "Cr", "Cr", "Cr", "Ti", "Ti", "Ti", "Cr", "Cr", "Cr", "Cr", "Cr", "Cr", "Cr", "Cr", "Cr", "Ti", "Ti", "Ti", "Cr", "Cr", "Cr", "Ti", "Ti", "Ti"], "cartesian_positions_angstrom": [[-1.411, 4.701, -15.311], [6.604, 2.413, -15.303], [4.622, 3.565, -15.302], [0.642, 5.862, -15.287], [6.62, 0.062, -15.278], [2.608, 4.73, -15.274], [2.597, 0.104, -15.273], [2.589, 2.366, -15.268], [0.625, 1.241, -15.26], [4.615, 1.215, -13.808], [0.594, 3.542, -13.782], [4.622, 5.902, -13.772], [-0.652, 5.841, -13.211], [3.275, 3.576, -13.166], [7.235, 1.27, -13.164], [5.916, 3.584, -12.943], [1.992, 5.857, -12.802], [1.94, 1.229, -12.721], [4.194, 2.289, -11.345], [-2.049, 5.699, -11.329], [1.782, 3.673, -11.228], [7.797, 0.025, -11.158], [-0.401, 2.61, -11.117], [0.23, 6.83, -11.048], [4.065, 4.535, -10.238], [-1.869, 3.398, -8.982], [2.033, 3.516, -8.631], [7.986, 0.041, -8.602], [0.048, 6.897, -8.574], [2.038, 1.158, -7.835], [-0.025, 4.588, -7.789], [6.0, 1.217, -7.784], [4.101, 4.642, -7.718], [2.007, 1.158, -5.325], [0.0, 4.634, -5.325], [6.02, 1.158, -5.325], [4.013, 4.634, -5.325], [4.013, 2.317, -4.506], [2.007, 5.793, -4.506], [0.0, 2.317, -4.506], [-2.007, 5.793, -4.506], [4.013, 2.317, -2.048], [2.007, 5.793, -2.048], [0.0, 2.317, -2.048], [-2.007, 5.793, -2.048], [-2.007, 3.476, -1.229], [-4.013, 6.951, -1.229], [2.007, 3.476, -1.229], [0.0, 6.951, -1.229], [6.02, 3.476, 1.229], [4.013, 6.951, 1.229], [2.007, 3.476, 1.229], [0.0, 6.951, 1.229], [0.0, 4.634, 2.048], [2.007, 1.158, 2.048], [4.013, 4.634, 2.048], [6.02, 1.158, 2.048], [0.0, 4.634, 4.506], [2.007, 1.158, 4.506], [4.013, 4.634, 4.506], [6.02, 1.158, 4.506], [2.007, 5.793, 5.325], [4.013, 2.317, 5.325], [-2.007, 5.793, 5.325], [0.0, 2.317, 5.325], [-2.015, 5.754, 7.72], [2.071, 5.618, 7.798], [3.961, 2.405, 7.808], [-0.03, 2.288, 7.869], [-0.048, -0.147, 8.881], [-2.154, 3.423, 9.013], [2.37, 0.831, 9.213], [-0.091, 5.037, 9.215], [1.918, 3.366, 9.262], [5.026, 0.494, 9.321], [5.059, 2.11, 11.189], [-2.989, 6.778, 11.196], [3.74, 4.477, 11.278], [-0.241, 2.121, 11.305], [-0.404, 6.693, 11.324], [1.064, 4.436, 11.348], [2.377, 6.785, 11.821], [-1.647, 4.366, 11.839], [2.404, 2.135, 11.893], [4.382, 0.943, 13.439], [6.401, 2.107, 13.46], [4.387, 3.285, 13.462], [4.387, 5.594, 13.463], [0.371, 0.963, 13.474], [2.403, 4.449, 13.478], [0.362, 5.605, 13.483], [-1.638, 6.742, 13.488], [0.363, 3.252, 13.499], [2.379, 6.758, 14.977], [2.393, 2.116, 14.989], [-1.637, 4.426, 14.983], [-2.968, 6.75, 15.507], [5.059, 2.115, 15.493], [1.044, 4.434, 15.505], [3.721, 4.437, 16.007], [-0.291, 6.751, 16.006], [-0.292, 2.116, 16.013], [5.736, 0.942, 17.539], [1.728, 3.257, 17.542], [-2.29, 5.577, 17.544], [3.693, 6.754, 17.54], [3.7, 2.12, 17.544], [-0.32, 4.439, 17.543], [1.722, 5.612, 17.543], [1.727, 0.978, 17.545], [5.736, 3.298, 17.542], [3.724, 4.436, 19.085], [-0.29, 6.755, 19.09], [-0.292, 2.12, 19.071], [-2.969, 6.756, 19.596], [5.06, 2.121, 19.595], [1.045, 4.436, 19.592], [2.38, 6.751, 20.089], [2.387, 2.116, 20.093], [-1.628, 4.449, 20.093]]}, "structure_relaxed_in_r2scan": {"lattice_angstrom": [[8.027, 0.0, 0.0], [-4.013, 6.951, 0.0], [1.776, -1.425, 36.924]], "species": ["Cr", "Cr", "Cr", "Cr", "Cr", "Cr", "Cr", "Cr", "Cr", "Ti", "Ti", "Ti", "Cr", "Cr", "Cr", "Ti", "Ti", "Ti", "Ge", "Ge", "Ge", "Ge", "Ge", "Ge", "Ti", "Ge", "Ge", "Ge", "Ge", "Ge", "Ge", "Ge", "Ge", "Ge", "Ge", "Ge", "Ge", "Ge", "Ge", "Ge", "Ge", "Ge", "Ge", "Ge", "Ge", "Ge", "Ge", "Ge", "Ge", "Ge", "Ge", "Ge", "Ge", "Ge", "Ge", "Ge", "Ge", "Ge", "Ge", "Ge", "Ge", "Ge", "Ge", "Ge", "Ge", "Ge", "Ge", "Ge", "Ge", "Ge", "Ge", "Ti", "Ti", "Ge", "Ge", "Cr", "Cr", "Ge", "Ge", "Ge", "Cr", "Ti", "Ti", "Ti", "Cr", "Cr", "Cr", "Cr", "Cr", "Cr", "Cr", "Cr", "Cr", "Ti", "Ti", "Ti", "Cr", "Cr", "Cr", "Ti", "Ti", "Ti", "Cr", "Cr", "Cr", "Cr", "Cr", "Cr", "Cr", "Cr", "Cr", "Ti", "Ti", "Ti", "Cr", "Cr", "Cr", "Ti", "Ti", "Ti"], "cartesian_positions_angstrom": [[-1.413, 4.682, -15.272], [6.61, 2.407, -15.271], [4.627, 3.546, -15.267], [0.642, 5.862, -15.25], [6.616, 0.053, -15.237], [2.608, 4.714, -15.243], [2.593, 0.085, -15.236], [2.598, 2.366, -15.234], [0.617, 1.222, -15.223], [4.612, 1.208, -13.777], [0.613, 3.533, -13.758], [4.626, 5.887, -13.742], [-0.606, 5.826, -13.179], [3.291, 3.598, -13.142], [7.238, 1.268, -13.122], [5.922, 3.578, -12.916], [2.012, 5.852, -12.792], [1.943, 1.231, -12.768], [4.165, 2.282, -11.303], [-2.024, 5.709, -11.303], [1.809, 3.682, -11.174], [7.77, 0.015, -11.112], [-0.353, 2.589, -11.121], [0.247, 6.823, -11.032], [4.06, 4.572, -10.234], [-1.853, 3.377, -9.029], [2.044, 3.509, -8.604], [7.971, 0.09, -8.569], [0.02, 6.879, -8.575], [2.036, 1.163, -7.818], [-0.029, 4.57, -7.8], [5.957, 1.226, -7.79], [4.116, 4.682, -7.728], [2.007, 1.158, -5.325], [0.0, 4.634, -5.325], [6.02, 1.158, -5.325], [4.013, 4.634, -5.325], [4.013, 2.317, -4.506], [2.007, 5.793, -4.506], [0.0, 2.317, -4.506], [-2.007, 5.793, -4.506], [4.013, 2.317, -2.048], [2.007, 5.793, -2.048], [0.0, 2.317, -2.048], [-2.007, 5.793, -2.048], [-2.007, 3.476, -1.229], [-4.013, 6.951, -1.229], [2.007, 3.476, -1.229], [0.0, 6.951, -1.229], [6.02, 3.476, 1.229], [4.013, 6.951, 1.229], [2.007, 3.476, 1.229], [0.0, 6.951, 1.229], [0.0, 4.634, 2.048], [2.007, 1.158, 2.048], [4.013, 4.634, 2.048], [6.02, 1.158, 2.048], [0.0, 4.634, 4.506], [2.007, 1.158, 4.506], [4.013, 4.634, 4.506], [6.02, 1.158, 4.506], [2.007, 5.793, 5.325], [4.013, 2.317, 5.325], [-2.007, 5.793, 5.325], [0.0, 2.317, 5.325], [-1.979, 5.758, 7.707], [2.119, 5.614, 7.811], [3.945, 2.467, 7.792], [-0.01, 2.296, 7.848], [-0.002, -0.124, 8.856], [-2.112, 3.386, 8.94], [2.381, 0.843, 9.234], [-0.076, 5.043, 9.257], [1.936, 3.389, 9.293], [4.995, 0.521, 9.316], [5.064, 2.136, 11.183], [-3.016, 6.765, 11.254], [3.727, 4.496, 11.286], [-0.257, 2.116, 11.31], [-0.411, 6.68, 11.33], [1.067, 4.424, 11.42], [2.348, 6.806, 11.888], [-1.683, 4.354, 11.878], [2.398, 2.132, 11.919], [4.37, 0.946, 13.456], [6.383, 2.109, 13.477], [4.362, 3.279, 13.471], [4.363, 5.594, 13.482], [0.354, 0.958, 13.489], [2.388, 4.446, 13.499], [0.34, 5.606, 13.504], [-1.661, 6.736, 13.498], [0.348, 3.234, 13.518], [2.364, 6.757, 15.012], [2.382, 2.116, 15.01], [-1.661, 4.416, 15.013], [-2.984, 6.75, 15.534], [5.044, 2.113, 15.526], [1.025, 4.433, 15.53], [3.706, 4.439, 16.028], [-0.307, 6.75, 16.022], [-0.301, 2.116, 16.031], [5.728, 0.938, 17.571], [1.718, 3.259, 17.576], [-2.298, 5.574, 17.578], [3.685, 6.752, 17.577], [3.687, 2.12, 17.574], [-0.329, 4.438, 17.573], [1.719, 5.62, 17.578], [1.722, 0.986, 17.578], [5.732, 3.305, 17.577], [3.714, 4.439, 19.127], [-0.3, 6.757, 19.121], [-0.3, 2.121, 19.113], [-2.977, 6.756, 19.63], [5.053, 2.121, 19.624], [1.034, 4.437, 19.632], [2.371, 6.748, 20.126], [2.378, 2.114, 20.126], [-1.64, 4.442, 20.13]]}}], "notes_on_the_results": {"notes": ["in its cell the two crystals have mixed, so the interface isn't abrupt: the barrier there is that of the mixed layer found, and not of the contact's own crystal and face, and the interface energy includes the heat of that reaction, as far as this thin cell and short search let it go", "the search could add or remove atoms at the chemical potentials given, as if from a reservoir, and the interface energy includes what that gained; had the two crystals been their only source, with pure elements left over, the same cells would give 0.24 J/m², or less if those elements reacted in turn"]}, "run_times": ["structure search with the learned potential PET-MAD (120 atoms): 786 s on 16 vCPUs (AMD EPYC).", "r²SCAN relaxation in our DFT code (120 atoms): 177 s on 16 vCPUs (AMD EPYC).", "r²SCAN single point in our DFT code (120 atoms): 2,031 s on 16 vCPUs (Intel Xeon)."]}